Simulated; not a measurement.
{"formula": "Cr2RuN", "space_group": "R3m", "property": "Mössbauer parameters", "of": {"nucleus": "99Ru"}, "method": {"name": "r²SCAN", "program": "dft", "known_error": "In our tests its isomer shifts missed 11 measured ones by 0.06 mm/s on average, of a range of 1.9."}, "notes": ["The parameters are for atoms at rest. Velocities are for the γ ray of 89.4 keV. The coupling is eQVzz, for the excited level's tabulated quadrupole moment Q of +231 mb (Stone, IAEA, INDC(NDS)-0833, 2021).", "The hyperfine field rests on the calculated magnetic order, leaves out its orbital and dipolar parts, which can be as large, and isn't given as a value. In our tests on two oxides, with parallel spins, it was 0.9 and 2.9 times the measured one.", "The isomer shift is against Ru metal, from the density at the nucleus by a straight line that is fitted to the measured shifts of 11 sites. Four of those are complex ions, which we calculated in salts of our own choice. We haven't compared this nucleus's calculated couplings with measured ones.", "The gradients are those of the magnetic state, whose order, uneven filling of the orbitals or slight distortion can give a site a gradient or an asymmetry that the structure's symmetry forbids.", "The remaining notes are on the crystal's structure and ground state.", "A non-collinear magnetic order, of which none was calculated, may be lower.", "r²SCAN can give a metal moments that are too large, or that the real one lacks, and can choose the wrong order.", "r²SCAN puts the magnetic metals Cr, Fe and Co too low in energy beside many of their compounds, so this crystal's energy above the hull may be too high."], "caution": "The crystal's structure or ground state is in some doubt; see the notes after the results.", "structure": {"cell": {"a": 2.757, "c": 19.9}, "sites": [["Cr", "3a", 0, 0, 0], ["Cr", "3a", 0, 0, 0.2114], ["Ru", "3a", 0, 0, 0.4408], ["N", "3a", 0, 0, 0.6042]], "relaxed_in": "r²SCAN", "starting_structure": "a calculated one from the Alexandria database"}, "values": {"sites": {"Ru": {"isomer_shift_mm_per_s": 0.02, "quadrupole_coupling_mm_per_s": -0.24, "Vzz_1e21_V_per_m2": -3.06, "asymmetry": 0.71, "Vzz_axis": "at 21° to its shortest bond (to Cr)", "contact_hyperfine_field_T": null}}}, "ground_state": {"method": "r²SCAN", "program": "dft", "energy_above_hull_meV_per_atom": 138, "magnetic_order": "antiferromagnetic"}, "notes_on_the_results": {"notes": ["At Ru the calculation gives a contact hyperfine field of size 2.6 T.", "By Löwdin's projections, Ru's d orbitals hold 7.26 electrons, and dxy + dx²−y² − (dxz + dyz)/2 − dz² is −0.14, with z along the axis of Vzz. These counts move charge from anions to cations, so they compare only between sites with like neighbours, and to about 0.03 electron. A positive imbalance makes Vzz more positive, but uneven p orbitals, which aren't counted, often outweigh it.", "The remaining notes are on the crystal's structure and ground state.", "In its magnetic order, a distortion strains the crystal by up to 1.3% and shifts atoms by up to 0.06 Å, which is averaged out in the structure that is given."]}, "run_times": {"this_property": ["r²SCAN single point with electric field gradients, 2 runs (8 atoms, spin-polarised): 2.0 min (2,100 k-points) and 6.0 min (4,536 k-points) on 16 vCPUs (Intel Xeon).", "r²SCAN single point (8 atoms, 3,136 k-points, spin-polarised): 3.2 min on 16 vCPUs (Intel Xeon).", "Together these used 3.0 vCPU-hours."]}}